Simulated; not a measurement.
{"reaction": "As(NHtBu)3 → As(NH2)(NHtBu)2 + Me2C=CH2", "what": "Loss of an alkene from NHtBu in tris(tert-butylamino)arsine, in the gas", "ligands": {"NHtBu": "tert-butylamido", "NH2": "amido"}, "about": "Each species is calculated as one uncharged molecule in vacuum, in its lowest form found, whatever its form in a real solid, liquid or vapour. Molecules are chosen to fill series, and some have never been made.", "series": ["Loss of an alkene from NHtBu in M(NHtBu)3, in the gas", "Loss of an alkene from X in AsX3, in the gas"], "method": {"program": "The DFT code, in Gaussian basis sets, with all electrons and scalar relativity (X2C).", "structures": "Shapes, conformers and spins were searched with the learned potential OrbMol-v2. The lowest few of each spin were then relaxed in PBE0-D3(BJ), which also gave the harmonic vibrations. That used x2c-TZVPPall on C and H, and the energies' basis on other atoms.", "energies": "Single points on those structures, each with a search for lower electronic states, in x2c-TZVPPall (quadruple zeta from K on) with added diffuse functions, and with no counterpoise correction. Open shells are unrestricted, and so is a singlet where that lowers it. Each species has the spin that is lowest in ωB97M-V, which is the main method. ωB97M(2) is a double hybrid.", "CCSD(T)": "On restricted Hartree–Fock orbitals, in x2c-TZVPPall, plus MP2's change on going to x2c-QZVPPall with added diffuse functions. Hf to Hg instead have cc-pwCVTZ-PP and cc-pwCVQZ-PP, with core potentials. The valence is correlated, with any shells just under it, and the rest is frozen. It isn't extrapolated to a complete basis.", "thermal_terms": "An ideal gas at 1 bar, of rigid rotors with PBE0-D3(BJ)'s unscaled harmonic vibrations. The entropy of modes under about 100 cm⁻¹ is damped by Grimme's formula. Only one conformer counts, so entropies and free energies of floppy molecules are rough. All the methods share these terms, and the spin–orbit shift.", "charges_and_bond_orders": "Intrinsic charges and spin populations come from the DFT code's own form of intrinsic atomic orbitals, and bond orders are Wiberg–Mayer indices in similar orbitals.", "spin_orbit_coupling": "Only degenerate radicals' first-order lowering is counted, from their PBE0 orbitals, or for a free atom from the DFT code's built-in PBE atom."}, "check_against_measurements": "This kind of step is unchecked, as the check had no such case. On 16 measured enthalpies of reductive elimination (of H2, CH4, SiH4 or a halogen, mostly from groups 13 and 14), ωB97M-V is off by a mean of 11 kJ/mol (3.7%), and passes the marks that were set beforehand.", "check_of_the_search": "Of 139 random reactions that were searched again, with 2.5 times the effort and other random starts, 0 of 263 species and 2 of 32 saddles came out over 4 kJ/mol lower. The largest fall in a barrier was 41 kJ/mol (13%). The reaction enthalpies moved by a mean of 0.1 kJ/mol (0.04%). That leaves out 1 whose repeat hadn't ended.", "products_less_reactants": {"enthalpy_at_298_K_kJ_per_mol": {"ωB97M-V": 68.8, "PBE0-D3(BJ)": 74.2, "r²SCAN-D4": 66.8, "ωB97M(2)": 72.1, "CCSD(T)": 69.7}, "agreement": "The 5 values agree on its sign. They span 7 kJ/mol, or 11% of ωB97M-V's.", "its_parts_kJ_per_mol": {"ωB97M-V electronic energy": 77.7, "spin–orbit shift": 0.0, "PBE0-D3(BJ) zero-point energy": -11.3, "heating to 298 K": 2.4}, "PBE0-D3(BJ)_entropy_at_298_K_J_per_mol_K": 207, "ωB97M-V_Gibbs_energy_at_1_bar_kJ_per_mol": {"298 K": 7, "500 K": -37, "700 K": -80}, "D3(BJ)_dispersion's_part_of_PBE0's_value_kJ_per_mol": 22.4}, "barrier": {"path": "One step, in the reactant's spin, in which a hydrogen moves from the alkyl group's second carbon to the ligand's donor atom, whose bond to that group breaks. No other mechanism was searched, and one may be faster.", "search": "It's the lowest found in 48 tries with the learned potential OrbMol-v2, refined in PBE0-D3(BJ). Only the potential's own saddle, which lies close by, was followed downhill to both sides.", "check_against_measurements": "This kind of step is unchecked, as the check had no such case. A check on 9 measured activation energies (of β-hydride elimination from alkyls of B, Al and Ga, and of the decay of SiH4, Si2H6 and GeH4) missed its marks, as only 5 gave a saddle in PBE0. With ωB97M-V added for such saddles, 9 of the same cases give one, and ωB97M-V is off by a mean of 10 kJ/mol (6.3%), and most on Si2H6, whose saddle lies under its products. Its changes between like molecules are 83% off, and too few are clear for a verdict.", "from_the_separate_reactants_to_the_saddle_without_tunnelling": {"enthalpy_at_298_K_kJ_per_mol": {"ωB97M-V": 278.9, "PBE0-D3(BJ)": 270.8, "r²SCAN-D4": 267.4, "ωB97M(2)": 282.0, "CCSD(T)": 281.8}, "agreement": "The 5 values agree on its sign. They span 15 kJ/mol, or 5% of ωB97M-V's.", "its_parts_kJ_per_mol": {"ωB97M-V electronic energy": 294.8, "spin–orbit shift": 0.0, "PBE0-D3(BJ) zero-point energy": -15.3, "heating to 298 K": -0.7}, "PBE0-D3(BJ)_entropy_at_298_K_J_per_mol_K": 5, "ωB97M-V_Gibbs_energy_at_1_bar_kJ_per_mol": {"298 K": 277, "500 K": 276, "700 K": 275}, "D3(BJ)_dispersion's_part_of_PBE0's_value_kJ_per_mol": -2.6}, "saddle_in_PBE0-D3(BJ)": {"imaginary_wavenumber_cm⁻¹": 1085, "breaking": [{"bond": "C–H", "length_Å": 1.697, "order": 0.28}, {"bond": "N–C", "length_Å": 1.559, "order": 0.85}], "forming": [{"bond": "N–H", "length_Å": 1.143, "order": 0.58}], "moving_hydrogen's_intrinsic_charge_e": 0.28, "centre's_intrinsic_charge_e": 0.91, "atoms_Å": "As 0.000 0.000 0.000; C 0.348 -3.156 -0.070; C -0.074 -2.688 -1.450; C -1.549 -2.789 -1.782; C 0.813 -3.289 -2.525; N 0.080 -1.143 -1.584; H 0.242 -4.241 -0.023; H 1.386 -2.904 0.170; H -0.298 -2.738 0.705; H -1.754 -3.501 -2.583; H -0.946 -1.231 -2.079; H -2.161 -3.054 -0.913; H 0.503 -2.941 -3.513; H 0.712 -4.375 -2.510; H 1.870 -3.043 -2.378; H 0.870 -0.853 -2.157; C 1.019 3.738 -1.523; C 1.392 2.334 -1.061; C 2.198 2.420 0.230; C 2.231 1.649 -2.143; N 0.145 1.623 -0.800; H 0.436 3.700 -2.447; H 1.915 4.332 -1.716; H 0.423 4.242 -0.762; H 2.469 1.428 0.597; H 3.121 2.978 0.066; H 1.618 2.923 1.006; H 2.562 0.662 -1.808; H 3.125 2.231 -2.380; H 1.652 1.529 -3.062; H -0.597 1.799 -1.466; C -4.061 0.175 0.810; C -2.590 0.078 1.197; C -2.381 -1.132 2.109; C -2.161 1.349 1.919; N -1.837 -0.036 -0.056; H -4.689 0.263 1.699; H -4.228 1.044 0.173; H -4.372 -0.716 0.260; H -1.332 -1.219 2.404; H -2.978 -1.048 3.020; H -2.669 -2.052 1.596; H -2.748 1.486 2.828; H -2.294 2.218 1.274; H -1.108 1.305 2.213; H -2.144 -0.836 -0.614"}}, "rates": {"method": "Transition-state theory for this one path, with no tunnelling or recrossing. It's capped where the step or its reverse would outrun the collisions of hard spheres 5 Å across. It's the forward rate alone, in the high-pressure limit, so a small molecule at a reactor's pressure can be far slower, and a surface far faster. The rates aren't checked against measurements, and an error of 10 kJ/mol changes one 8-fold at 300 °C. The methods share their entropies, whose error can be tenfold too, and isn't in the spread.", "200 °C": {"log10_of_the_rate_per_s": {"ωB97M-V": -17.5, "PBE0-D3(BJ)": -16.6, "r²SCAN-D4": -16.2, "ωB97M(2)": -17.8, "CCSD(T)": -17.8}, "spread_across_methods_in_powers_of_ten": 1.6, "in_ωB97M-V": {"set_by": "the saddle", "ΔH_kJ_per_mol": 279, "log10_of_the_prefactor_of_exp(−ΔH/RT)_per_s": 13.2}}, "300 °C": {"log10_of_the_rate_per_s": {"ωB97M-V": -12.1, "PBE0-D3(BJ)": -11.3, "r²SCAN-D4": -11.0, "ωB97M(2)": -12.3, "CCSD(T)": -12.3}, "spread_across_methods_in_powers_of_ten": 1.3, "in_ωB97M-V": {"set_by": "the saddle", "ΔH_kJ_per_mol": 278, "log10_of_the_prefactor_of_exp(−ΔH/RT)_per_s": 13.3}}, "400 °C": {"log10_of_the_rate_per_s": {"ωB97M-V": -8.2, "PBE0-D3(BJ)": -7.6, "r²SCAN-D4": -7.3, "ωB97M(2)": -8.5, "CCSD(T)": -8.4}, "spread_across_methods_in_powers_of_ten": 1.1, "in_ωB97M-V": {"set_by": "the saddle", "ΔH_kJ_per_mol": 278, "log10_of_the_prefactor_of_exp(−ΔH/RT)_per_s": 13.4}}}, "species": [{"species": "As(NHtBu)3", "name": "tris(tert-butylamino)arsine", "formula": "C12H30AsN3", "spin": "singlet", "starts_relaxed": {"by the learned potential": 48, "by DFT, until clearly higher": 2}, "in_PBE0-D3(BJ)": {"bonds_to_the_centre": [{"ligand": "NHtBu", "count": 3, "distances_Å": {"As–N": 1.857}, "bond_order": 0.89, "relaxed_force_constant_N_per_m": 265, "ligand's_intrinsic_charge_e": -0.3}], "angles_degrees": {"N–As–N": [95]}, "centre's_charge_e": {"intrinsic": 0.88, "Bader": 1.45}, "dipole_moment_D": 0.67, "highest_filled_level_eV": -5.6, "orbital_gap_eV": 5.36, "zero_point_energy_kJ_per_mol": 1090.7, "entropy_at_298_K_J_per_mol_K": 621, "strongest_harmonic_infrared_bands_[cm⁻¹,km/mol]": [[622, 137], [1256, 285], [3038, 151], [3118, 344], [3134, 160]], "atoms_Å": "As 0.000 0.000 0.000; C 1.946 -2.620 -0.798; C 0.465 -2.588 -1.181; C -0.363 -3.243 -0.082; C 0.264 -3.346 -2.489; N -0.034 -1.229 -1.391; H 2.303 -3.645 -0.674; H 2.551 -2.140 -1.571; H 2.113 -2.088 0.142; H -1.422 -3.233 -0.346; H -0.243 -2.716 0.868; H -0.051 -4.277 0.072; H -0.789 -3.339 -2.773; H 0.597 -4.382 -2.393; H 0.838 -2.882 -3.295; H 0.405 -0.781 -2.188; C 2.880 1.284 -0.850; C 1.674 2.213 -0.786; C 1.794 3.279 -1.869; C 1.616 2.888 0.586; N 0.471 1.434 -1.081; H 2.818 0.504 -0.086; H 3.804 1.840 -0.681; H 2.937 0.801 -1.827; H 0.929 3.947 -1.850; H 2.690 3.885 -1.720; H 1.843 2.814 -2.855; H 0.747 3.547 0.653; H 2.512 3.486 0.773; H 1.538 2.142 1.381; H -0.352 2.021 -1.162; C -4.020 0.852 0.767; C -2.579 0.554 1.167; C -2.551 -0.673 2.082; C -1.996 1.754 1.902; N -1.822 0.352 -0.069; H -4.638 1.036 1.648; H -4.059 1.729 0.119; H -4.452 0.008 0.224; H -1.527 -0.901 2.389; H -3.145 -0.510 2.984; H -2.952 -1.547 1.563; H -2.566 1.965 2.809; H -2.018 2.639 1.262; H -0.960 1.571 2.196; H -2.236 -0.362 -0.657"}}, {"species": "As(NH2)(NHtBu)2", "name": "aminobis(tert-butylamino)arsine", "formula": "C8H22AsN3", "spin": "singlet", "starts_relaxed": {"by the learned potential": 40, "by DFT, until clearly higher": 2}, "in_PBE0-D3(BJ)": {"bonds_to_the_centre": [{"ligand": "NH2", "count": 1, "distances_Å": {"As–N": 1.852}, "bond_order": 0.92, "relaxed_force_constant_N_per_m": 273, "ligand's_intrinsic_charge_e": -0.31}, {"ligand": "NHtBu", "count": 2, "distances_Å": {"As–N": 1.855}, "bond_order": 0.89, "relaxed_force_constant_N_per_m": 263, "ligand's_intrinsic_charge_e": -0.3}], "angles_degrees": {"N–As–N": [94, 98]}, "centre's_charge_e": {"intrinsic": 0.9, "Bader": 1.46}, "dipole_moment_D": 0.9, "highest_filled_level_eV": -5.79, "orbital_gap_eV": 5.57, "zero_point_energy_kJ_per_mol": 796.0, "entropy_at_298_K_J_per_mol_K": 538, "strongest_harmonic_infrared_bands_[cm⁻¹,km/mol]": [[628, 139], [1256, 156], [3038, 101], [3118, 220], [3134, 106]], "atoms_Å": "As 0.000 0.000 0.000; N -0.506 0.270 -1.761; H 0.124 -0.202 -2.396; H -1.439 -0.102 -1.900; C -0.507 -2.384 2.360; C -1.334 -2.332 1.073; C -0.669 -3.190 0.003; C -2.736 -2.861 1.350; N -1.480 -0.972 0.555; H -0.965 -1.764 3.134; H 0.505 -2.013 2.183; H -0.430 -3.404 2.742; H -0.587 -4.226 0.336; H 0.340 -2.832 -0.217; H -1.251 -3.164 -0.920; H -3.337 -2.840 0.440; H -3.237 -2.248 2.104; H -2.697 -3.886 1.724; H -2.026 -0.379 1.168; C -0.879 3.592 1.939; C -0.029 2.361 1.645; C 1.383 2.800 1.254; C 0.031 1.478 2.884; N -0.703 1.622 0.573; H -0.952 4.230 1.055; H -0.439 4.184 2.745; H -1.888 3.297 2.230; H 1.354 3.427 0.359; H 2.013 1.933 1.040; H 1.857 3.373 2.054; H -0.971 1.162 3.179; H 0.633 0.583 2.705; H 0.485 2.018 3.717; H -0.800 2.197 -0.256"}}, {"species": "Me2C=CH2", "name": "isobutene", "formula": "C4H8", "smiles": "C=C(C)C", "spin": "singlet"}], "run_times": ["search over shapes, conformers and spins, with the learned potential OrbMol-v2, 3 runs (12 to 46 atoms): 18 to 491 s each on 4 vCPUs (AMD EPYC, Intel Xeon).", "PBE0-D3(BJ) relaxations and vibrations, in the DFT code, 2 runs (34 to 46 atoms): 473 to 814 s each on 16 vCPUs (AMD EPYC).", "single points in four functionals, with PBE0's charges and bond orders, in the DFT code, 3 runs (34 to 46 atoms): 218 to 489 s each on 16 vCPUs (AMD EPYC).", "PBE0-D3(BJ) relaxations and vibrations, in the DFT code (12 atoms): 16 s on 4 vCPUs (AMD EPYC).", "single points in four functionals, with PBE0's charges and bond orders, in the DFT code (12 atoms): 53 s on 4 vCPUs (AMD EPYC).", "CCSD(T) in a triple-zeta basis, and MP2 in a quadruple-zeta one, in the DFT code, 3 runs (34 to 46 atoms): 52 to 207 s each on one H200.", "CCSD(T) in a triple-zeta basis, and MP2 in a quadruple-zeta one, in the DFT code (12 atoms): 16 s on 8 vCPUs (AMD EPYC).", "search for the saddle point, with the learned potential OrbMol-v2 (46 atoms): 3,386 s on 4 vCPUs (AMD EPYC).", "PBE0-D3(BJ) saddle search and vibrations, in the DFT code (46 atoms): 599 s on 16 vCPUs (AMD EPYC)."]}